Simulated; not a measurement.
{"formula": "AmP2O7", "space_group": "Pca2_1", "property": "orbital make-up of the electronic states", "method": {"name": "r²SCAN, with Löwdin's projections of the states", "program": "our DFT code", "known_error": "In our tests on 61 crystals, our DFT code and VASP agreed within 0.05 eV on a centre and 1 point on a share nine times in ten, but another choice of orbitals often changes a share by 10 to 60% of itself, and typically moves a centre by 0.1 eV, or by 0.3 for an early metal's d and 0.7 for a metal's p."}, "notes": ["Our DFT code projects the states on free atoms' orbitals, made orthogonal by Löwdin's method, and our own script averages over energy, so counts and shares are approximate.", "A shell's centre is the mean energy of the middle 80% of its filled states, over all its element's atoms, and its marks are the means around their 10% and 90% points. Its count includes its share of the bonds, so a formally empty shell has one too.", "What a shell has below the lowest energy that is counted, as in the 2s bands of N, O and F, is left out, so its count can be short.", "Energies are from the valence-band top, and states are counted down to −12 eV. A shell may have gaps between its marks, so its centre is a mean and needn't be a level. Weight in a distant band can pull a mark far out, and the centre too.", "In reality the 5f states of Am are much changed by spin–orbit coupling and by correlation, which are left out, so their figures are only a rough guide.", "The shares of the highest filled and the lowest empty state are means over any states that are degenerate with them. Those within 0.3 eV can differ, since a flatter band nearby can outweigh that state.", "The rest of the states lies in shells that aren't named, such as most elements' outer s, or in no orbital, as between the atoms. Most metals' empty p shells aren't projected on, so their neighbours' counts and shares take in part of that weight.", "The d shell of Am is wide enough to take in part of the neighbours' states, so its weight in the filled states can be too high.", "The remaining notes are on the crystal's structure and ground state.", "Nearly all the compounds of Am from which the hull is built are copies of like elements' compounds, so a missing competing phase is likelier than usual.", "A partly filled 5f shell has several states in r²SCAN, and a calculation can end in one that is up to 0.1 eV per atom above the lowest, with another gap and another ranking of the magnetic orders. An order of the 5f electrons can distort a crystal far more here than it really does: in our tests it strained a cubic one by 3.5%. In our tests against measurement, r²SCAN bound trivalent americium too weakly, by about 0.8 eV for each Am atom, and tetravalent by 0.4. So it can make americium divalent where it really isn't.", "r²SCAN puts the filled 5f levels of americium too high and the empty ones too low, so the real gap may be much wider than r²SCAN's, as it was by 1.5 to 2 eV in our tests of three dioxides.", "r²SCAN can choose the wrong magnetic order, or give one to a crystal that really has none."], "caution": "The crystal's structure or ground state is in some doubt; see the notes after the results.", "values": {"filled_shells": {"Am 6d": {"electrons_per_atom": 1.3, "centre_eV": -4.07, "lower_mark_eV": -7.1, "upper_mark_eV": -1.6}, "Am 5f": {"electrons_per_atom": 5.8, "centre_eV": -1.14, "lower_mark_eV": -3.3, "upper_mark_eV": -0.3}, "P 3p": {"electrons_per_atom": 1.1, "centre_eV": -5.52, "lower_mark_eV": -9.1, "upper_mark_eV": -2.7}, "O 2p": {"electrons_per_atom": 4.9, "centre_eV": -3.09, "lower_mark_eV": -6.7, "upper_mark_eV": -0.9}}, "shares_within_0.3_eV_of_the_valence_band_top_percent": {"O 2p": 49, "Am 5f": 48, "the rest": 3}, "shares_within_0.3_eV_of_the_conduction_band_bottom_percent": {"Am 5f": 76, "O 2p": 19, "P 3p": 1, "the rest": 4}, "shares_of_the_highest_filled_state_percent": {"O 2p": 55, "Am 5f": 43, "the rest": 2}, "shares_of_the_lowest_empty_state_percent": {"Am 5f": 81, "O 2p": 14, "P 3p": 1, "the rest": 4}, "other_spins_edge_below_the_valence_band_top_eV": 0.58, "other_spins_edge_above_the_conduction_band_bottom_eV": 2.05, "top_and_bottom_have_opposite_spins": false}, "structure": {"cell": {"a": 8.644, "b": 16.808, "c": 8.633}, "sites": [["Am", "4a", 0.0002, 0.1339, 0], ["Am", "4a", 0.0131, 0.6201, 0.0569], ["P", "4a", 0.0922, 0.1801, 0.4112], ["P", "4a", 0.1002, 0.6693, 0.4408], ["P", "4a", 0.1033, 0.9329, 0.102], ["P", "4a", 0.1101, 0.4122, 0.1524], ["O", "4a", 0.0226, 0.0999, 0.4831], ["O", "4a", 0.0301, 0.2503, 0.503], ["O", "4a", 0.0389, 0.4035, 0.3122], ["O", "4a", 0.0424, 0.1807, 0.2426], ["O", "4a", 0.0463, 0.9153, 0.2641], ["O", "4a", 0.0481, 0.3397, 0.0494], ["O", "4a", 0.0633, 0.4885, 0.0734], ["O", "4a", 0.0808, 0.615, 0.3028], ["O", "4a", 0.099, 0.7566, 0.3965], ["O", "4a", 0.1082, 0.022, 0.0704], ["O", "4a", 0.2165, 0.3985, 0.6574], ["O", "4a", 0.2331, 0.1725, 0.9259], ["O", "4a", 0.2392, 0.6452, 0.5368], ["O", "4a", 0.2416, 0.8945, 0.5687]], "relaxed_in": "r²SCAN", "starting_structure": "a guess, made by putting other elements into another crystal's structure, with its cell estimated from like compounds, by learned potentials and a fit to DFT's volumes"}, "ground_state": {"method": "r²SCAN", "program": "our DFT code", "energy_above_hull_meV_per_atom": 4, "magnetic_order": "ferromagnetic", "kind_of_order_is_decided_in_this_method": false}, "notes_on_the_results": {"notes": ["The remaining notes are on the crystal's structure and ground state.", "The crystal's relaxation began in space group Pa-3 with 40 atoms in the primitive cell, and didn't keep that symmetry.", "The ground state's moments on americium are the spins alone, without the orbital moments that spin–orbit coupling brings. The real moments on americium, and their order, may be quite different, or they may vanish."]}, "run_times": {"this_property": ["Our DFT code, r²SCAN single point with density of states (80 atoms, 48 k-points, 196-point k-mesh for the density of states, spin-polarised): 68 min on 16 vCPUs (Intel Xeon)."]}}